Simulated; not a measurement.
{"formula": "Tl2O3", "space_group": "Ia-3", "property": "relaxed structure and ground state", "method": {"name": "revPBE", "program": "dft", "in_general": "The crystal is relaxed with density functional theory in a plane-wave PAW code, using revPBE, a GGA functional, with spin. DFT starts from a learned potential's guess (PET-MAD or PET-OMat) where that lies near the starting structure, and from the starting structure too where the guess goes far. A few collinear magnetic orders are tried wherever a moment survives, and the relaxation keeps the starting symmetry unless such an order lowers it. All this is at 0 K, for perfectly ordered crystals, without zero-point energy, spin–orbit coupling, a Hubbard U or long-range dispersion forces."}, "structure": {"cell": {"a": 10.848}, "sites": [["Tl", "8a", 0, 0, 0], ["Tl", "24d", 0.2839, 0, 0.25], ["O", "48e", 0.0953, 0.1374, 0.6344]], "relaxed_in": "revPBE", "starting_structure": "a measured one from the Crystallography Open Database", "before_relaxation": {"space_group": "Ia-3", "cell": {"a": 10.536}, "sites": [["Tl", "8a", 0, 0, 0], ["Tl", "24d", 0.2843, 0, 0.25], ["O", "48e", 0.1069, 0.1482, 0.6397]]}}, "values": {"volume_Å3_per_atom": 15.96, "density_g_per_cm3": 9.51, "formation_energy_eV_per_atom": -0.499, "band_gap_eV": 0.0, "magnetic_order": "none"}, "measured": ["Measured at an unlisted temperature: a = 10.536 Å (Berastegui et al., Solid State Sciences 6, 433, 2004; COD 1535188). The relaxed volume is 9.2% larger. In the measured cell, the relaxed fractional coordinates put every atom within 0.18 Å of its measured place. One Tl atom's 6 nearest O in the measured crystal lie at a mean of 2.42 Å, and in the relaxed one the same atoms lie at a mean of 2.33 Å. Either the calculation or the measurement may be at fault, since published coordinates are often much less sure than the cell."], "notes_on_the_results": {"notes": ["Relaxed Tl₂O₃: space group Ia-3, 40 atoms in the primitive cell, 15.96 Å³ per atom, 9.51 g/cm³", "Neighbours: Tl1 has 6 O at 2.33 Å [TlO₆ octahedron, angles 81 to 99°]. Tl2 has 6 O (2 at 2.28, 2 at 2.35 and 2 at 2.38 Å). O has 4 Tl at 2.28 to 2.38 Å. The shortest Tl–Tl distance is 3.58 Å.", "DFT ends in this structure both from the starting structure and from a learned potential's guess.", "Formation energy: −0.499 eV per atom, from hcp Tl (space group P6_3/mmc) and O₂ molecules.", "Magnetism: no moments survive from a start with parallel spins.", "Band gap (revPBE): none, or under 0.05 eV, as the valence and conduction bands touch or nearly do. The density of states at the Fermi level, averaged over about 0.1 eV, is 0.09 per eV per atom."]}, "run_times": {"this_calculation": ["The learned potential PET-MAD, first guess at the structure, which DFT may not use (40 atoms): 13 s on 4 vCPUs (Intel Xeon).", "revPBE single point, 4 runs (40 atoms, 3×3×3 k-mesh): from 6 s (light settings) to 17 s (spin-polarised) on 4 vCPUs (AMD EPYC), summing to 49 s.", "revPBE single point (40 atoms, 6×6×6 k-mesh): 13 s on 16 vCPUs (AMD EPYC).", "revPBE relaxation, 2 runs (40 atoms): 8 s (3×3×3 k-mesh, 5 steps) and 14 s (4×4×4 k-mesh, 8 steps) on 16 vCPUs.", "revPBE single point with band energies (40 atoms, 5×5×5 k-mesh, bands at 38 k-points): 24 s on 16 vCPUs (AMD EPYC).", "Together these used 20 vCPU-minutes."]}}